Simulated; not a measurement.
{"formula": "La4Pd5Au2", "space_group": "P2/m", "property": "relaxed structure and formation energy", "method": {"name": "r²SCAN", "program": "dft", "known_error": "On alloys and other crystals with few anions or none in our tests, it missed measured formation enthalpies by 0.05 eV per atom and volumes by 1.5% on average. Its competing phases and elements may have used any of our builds. Put on one zero, their energies agreed within 0.13 meV per atom in nine of ten, but about one magnetic run in fifty ended in another state."}, "notes": ["A learned potential took the relaxation's first steps, and DFT finished it. No distortion of lower symmetry was looked for, except any that an order of spins or orbitals brings, so the crystal may be unstable against one.", "The values with spin–orbit coupling rest on a further run, with no atom moved. All the others leave it out.", "The hull is built from a list of measured and predicted phases of these elements, in the same method. Most of those were relaxed by a learned potential and then loosely by DFT, which in a few left the potential's cell as it was.", "In our tests the cohesive energies of 22 transition metals missed by 0.4 eV per atom on average, and a compound carries its elements' errors in proportion.", "The states at the Fermi level are averaged over about 0.1 eV.", "A label such as La1 counts that element's sites, in the structure's order.", "The formation energy is relative to double hcp La, fcc Pd (ferromagnetic in r²SCAN, unlike the real metal; the moments lower that metal by about 10 meV per Pd atom) and fcc Au.", "Our list of phases has no other structure of this formula, so none was compared."], "values": {"formation_energy_eV_per_atom": -0.883, "energy_above_hull_meV_per_atom": 6, "cohesive_energy_eV_per_atom": 4.8, "band_gap_eV": 0.0, "states_at_fermi_level_per_eV_per_atom": 0.39, "unenhanced_sommerfeld_coefficient_mJ_per_K2_per_mol_of_atoms": 0.93, "density_g_per_cm3": 9.6, "volume_Å3_per_atom": 23.29, "magnetic_order": "none", "formation_energy_with_spin_orbit_eV_per_atom": -0.886, "band_gap_with_spin_orbit_eV": 0.0, "states_at_fermi_level_with_spin_orbit_per_eV_per_atom": 0.41, "dimensions_of_bonding": 3, "is_polar": false, "nearest_neighbours_Å": {"Au–Au": 2.76, "Pd–Au": 2.78, "Pd–Pd": 2.81, "La–Pd": 2.87}, "neighbours": {"La1": "6 Pd (2 at 2.87, 2 at 3.09 and 2 at 3.59 Å) and 4 Au (2 at 3.25 and 2 at 3.31 Å)", "La2": "8 Pd at 2.91 to 3.55 Å and 2 Au at 3.10 Å", "Pd1": "4 Pd at 2.81 Å and 4 La at 2.91 Å", "Pd2": "1 Au at 2.79 Å, 3 Pd (1 at 2.81, 1 at 3.00 and 1 at 3.24 Å) and 6 La (2 at 2.87, 2 at 3.23 and 2 at 3.59 Å)", "Pd3": "1 Au at 2.78 Å, 3 Pd (1 at 2.81, 1 at 2.99 and 1 at 3.24 Å) and 6 La (2 at 2.97, 2 at 3.09 and 2 at 3.55 Å)", "Au": "1 Au at 2.76 Å, 2 Pd at 2.78 and 2.79 Å and 6 La (2 at 3.10, 2 at 3.25 and 2 at 3.31 Å)"}, "lowest_mixture_of_other_formulas": [{"formula": "La3Pd5", "space_group": "Fdd2", "share_of_atoms": 0.485, "formation_energy_eV_per_atom": -0.879, "structure_is_by_analogy": true}, {"formula": "LaPdAu", "space_group": "P-62m", "share_of_atoms": 0.273, "formation_energy_eV_per_atom": -0.896, "structure_is_by_analogy": true}, {"formula": "La3Pd2Au3", "space_group": "Cmcm", "share_of_atoms": 0.242, "formation_energy_eV_per_atom": -0.9, "structure_is_from": "OQMD"}], "energy_above_that_mixture_meV_per_atom": 6}, "structure": {"cell": {"a": 7.367, "b": 4.057, "c": 8.574, "beta": 91.46}, "sites": [["La", "2m", 0.2437, 0, 0.6207], ["La", "2m", 0.2533, 0, 0.1153], ["Pd", "1b", 0, 0.5, 0], ["Pd", "2n", 0.0245, 0.5, 0.3271], ["Pd", "2n", 0.3506, 0.5, 0.8786], ["Au", "2n", 0.4018, 0.5, 0.3608]], "relaxed_in": "r²SCAN", "before_relaxation": {"source": "a calculated one from the Alexandria database", "space_group": "P2/m", "cell": {"a": 7.442, "b": 4.036, "c": 8.656, "beta": 91.31}, "sites": [["La", "2m", 0.2432, 0, 0.6205], ["La", "2m", 0.2544, 0, 0.1158], ["Pd", "1b", 0, 0.5, 0], ["Pd", "2n", 0.0268, 0.5, 0.3278], ["Pd", "2n", 0.3517, 0.5, 0.8789], ["Au", "2n", 0.4028, 0.5, 0.361]]}}, "notes_on_the_results": {"notes": ["The relaxed crystal is itself among the listed phases, one from Alexandria.", "No lower state came from starting with parallel spins."]}, "run_times": {"relaxation_and_ground_state": ["The learned potential PET-MAD, first guess at the structure, which DFT may not use (11 atoms): 15 s on 4 vCPUs (Intel Xeon).", "r²SCAN single point, 5 runs (11 atoms): from 11 s (120 k-points, light settings) to 50 s (360 k-points) on 4 vCPUs, summing to 2.4 min.", "r²SCAN relaxation (11 atoms, 150 k-points, 6 steps): 53 s on 4 vCPUs (Intel Xeon 6975P-C).", "r²SCAN relaxation (11 atoms, 360 k-points, 4 steps): 4 s on one H100 GPU.", "r²SCAN single point with band energies (11 atoms, 168 k-points, bands at 226 k-points): 16 s on 16 vCPUs (AMD EPYC).", "r²SCAN single point with density of states (11 atoms, 72 k-points, 576-point k-mesh for the density of states): 34 s on 4 vCPUs (AMD EPYC 9R45).", "r²SCAN+SOC single point with density of states (11 atoms, 72 k-points, 576-point k-mesh for the density of states): 5 s on one H100 GPU.", "Together these used 20 vCPU-minutes and 9 s of an H100."]}}